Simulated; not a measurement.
{"formula": "Ta2Nb4Si5", "space_group": "Ibam", "property": "relaxed structure and formation energy", "method": {"name": "r²SCAN", "program": "dft", "known_error": "On alloys and other crystals with few anions or none in our tests, it missed measured formation enthalpies by 0.05 eV per atom and volumes by 1.5% on average. Its competing phases and elements may have used any of our builds. Put on one zero, their energies agreed within 0.13 meV per atom in nine of ten, but about one magnetic run in fifty ended in another state."}, "notes": ["A learned potential took the relaxation's first steps, and DFT finished it. No distortion of lower symmetry was looked for, except any that an order of spins or orbitals brings, so the crystal may be unstable against one.", "The values with spin–orbit coupling rest on a further run, with no atom moved. All the others leave it out.", "The hull is built from a list of measured and predicted phases of these elements, in the same method. Most of those were relaxed by a learned potential and then loosely by DFT, which in a few left the potential's cell as it was.", "In our tests the cohesive energies of 22 transition metals missed by 0.4 eV per atom on average, and a compound carries its elements' errors in proportion.", "The states at the Fermi level are averaged over about 0.1 eV.", "A label such as Nb1 counts that element's sites, in the structure's order.", "The formation energy is relative to bcc Ta, bcc Nb and diamond Si.", "Our list of phases has no other structure of this formula, so none was compared."], "structure": {"cell": {"a": 7.901, "b": 16.753, "c": 5.208}, "sites": [["Ta", "8g", 0, 0.3099, 0.25], ["Nb", "8j", 0.1184, 0.1447, 0], ["Nb", "8j", 0.2471, 0.4362, 0], ["Si", "4a", 0, 0, 0.25], ["Si", "8j", 0.0859, 0.5627, 0], ["Si", "8j", 0.2027, 0.7861, 0]], "relaxed_in": "r²SCAN", "before_relaxation": {"source": "a guess, made by putting other elements into another crystal's structure, and relaxing or resizing it with learned potentials", "space_group": "Ibam", "cell": {"a": 7.918, "b": 16.679, "c": 5.201}, "sites": [["Ta", "8g", 0, 0.3099, 0.25], ["Nb", "8j", 0.1156, 0.1433, 0], ["Nb", "8j", 0.2478, 0.436, 0], ["Si", "4a", 0, 0, 0.25], ["Si", "8j", 0.0879, 0.5629, 0], ["Si", "8j", 0.204, 0.7858, 0]]}}, "values": {"formation_energy_eV_per_atom": -0.606, "energy_above_hull_meV_per_atom": 63, "cohesive_energy_eV_per_atom": 6.51, "band_gap_eV": 0.0, "states_at_fermi_level_per_eV_per_atom": 0.46, "unenhanced_sommerfeld_coefficient_mJ_per_K2_per_mol_of_atoms": 1.08, "density_g_per_cm3": 8.42, "volume_Å3_per_atom": 15.67, "magnetic_order": "none", "formation_energy_with_spin_orbit_eV_per_atom": -0.608, "band_gap_with_spin_orbit_eV": 0.0, "states_at_fermi_level_with_spin_orbit_per_eV_per_atom": 0.45, "dimensions_of_bonding": 3, "is_polar": false, "nearest_neighbours_Å": {"Nb–Si": 2.47, "Si–Si": 2.5, "Ta–Si": 2.59}, "neighbours": {"Ta": "6 Si (2 at 2.59, 2 at 2.62 and 2 at 2.72 Å), 2 Ta at 2.60 Å and 6 Nb (2 at 3.16, 2 at 3.20 and 2 at 3.37 Å)", "Nb1": "7 Si at 2.71 to 2.93 Å, 5 Nb (2 at 3.12, 2 at 3.21 and 1 at 3.23 Å) and 4 Ta (2 at 3.20 and 2 at 3.37 Å)", "Nb2": "7 Si at 2.47 to 2.90 Å, 5 Nb (2 at 3.12, 1 at 3.23 and 2 at 3.37 Å) and 2 Ta at 3.16 Å", "Si1": "2 Si at 2.60 Å and 8 Nb (4 at 2.61 and 4 at 2.91 Å)", "Si2": "5 Nb at 2.47 to 2.90 Å, 3 Si (1 at 2.50 and 2 at 2.94 Å) and 2 Ta at 2.59 Å", "Si3": "5 Nb at 2.54 to 2.93 Å, 4 Ta (2 at 2.62 and 2 at 2.72 Å) and 2 Si at 2.97 Å"}, "lowest_mixture_of_other_formulas": [{"formula": "TaNb4Si3", "space_group": "I4/mcm", "share_of_atoms": 0.545, "formation_energy_eV_per_atom": -0.736, "structure_is_from": "our own calculations"}, {"formula": "NbSi2", "space_group": "P6_422", "share_of_atoms": 0.273, "formation_energy_eV_per_atom": -0.535, "structure_is_from": "the Materials Project"}, {"formula": "Ta5Si3", "space_group": "I4/mcm", "share_of_atoms": 0.182, "formation_energy_eV_per_atom": -0.669, "structure_is_from": "the Materials Project"}], "energy_above_that_mixture_meV_per_atom": 63}, "notes_on_the_results": {"notes": ["The relaxed crystal is itself among the listed phases, one built by analogy with a form of Nb₄V₂Si₅.", "No lower state came from starting with parallel or opposed spins."]}, "run_times": {"relaxation_and_ground_state": ["The learned potential PET-MAD, first guess at the structure, which DFT may not use (22 atoms): 13 s on 4 vCPUs (AMD EPYC).", "r²SCAN single point, 2 runs (22 atoms): 23 s (120 k-points, light settings) and 29 s (24 k-points, spin-polarised) on 4 vCPUs (Intel Xeon).", "r²SCAN single point, 9 runs: from 7 s (22 atoms, 120 k-points, spin-polarised, light settings) to 77 s (44 atoms, 60 k-points, spin-polarised, light settings) on 16 vCPUs, summing to 4.4 min.", "r²SCAN relaxation, 2 runs (22 atoms): 17 s (320 k-points, 4 steps) and 19 s (135 k-points, 5 steps) on 16 vCPUs.", "r²SCAN single point with band energies (22 atoms, 135 k-points, bands at 136 k-points): 34 s on 16 vCPUs (Intel Xeon).", "r²SCAN single point with density of states (22 atoms, 72 k-points, 576-point k-mesh for the density of states): 22 s on 16 vCPUs (Intel Xeon).", "r²SCAN+SOC single point with density of states (22 atoms, 72 k-points, 576-point k-mesh for the density of states): 2.0 min on 16 vCPUs (Intel Xeon).", "Together these used 2.2 vCPU-hours."]}}